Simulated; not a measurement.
{"formula": "C15H18O4S", "space_group": "P-1", "property": "effective masses", "method": {"name": "r²SCAN+rVV10 without spin–orbit coupling or phonons, as the bare bands' conductivity masses, averaged over each edge's carriers at 300 K", "program": "The DFT code and BoltzTraP2 26.3.1"}, "notes": ["A carrier's mass is the harmonic mean over directions.", "The distance to the next band is the least at one k-point, among the states within 0.1 eV of the edge.", "A density-of-states mass gives the effective density of states at 300 K, and can lie under the conductivity mass where a band isn't parabolic.", "Values are capped at 50 mₑ. A heavier mass is only rough, and the interpolation's noise can make it far too light.", "Coordinates of k are in the reciprocal axes of the conventional cell.", "The remaining notes are on the crystal's structure and ground state.", "In a crystal of molecules, the gap in r²SCAN+rVV10 was typically 35 to 45% narrower than by G₀W₀ in our tests."], "structure": {"cell": {"a": 8.294, "b": 8.342, "c": 11.381, "alpha": 108.4, "beta": 91.21, "gamma": 116.24}, "sites": [["C", "2i", 0.0321, 0.4831, 0.1442], ["C", "2i", 0.0366, 0.4876, 0.28], ["C", "2i", 0.0763, 0.9922, 0.75], ["C", "2i", 0.1685, 0.0238, 0.8653], ["C", "2i", 0.1773, 0.4357, 0.0864], ["C", "2i", 0.1549, 0.9795, 0.6427], ["C", "2i", 0.2339, 0.5177, 0.4663], ["C", "2i", 0.2297, 0.5484, 0.344], ["C", "2i", 0.2725, 0.3767, 0.4611], ["C", "2i", 0.3053, 0.2887, 0.3337], ["C", "2i", 0.3094, 0.4227, 0.2634], ["C", "2i", 0.3303, 0.9992, 0.6518], ["C", "2i", 0.3445, 0.0447, 0.8728], ["C", "2i", 0.4121, 0.5284, 0.8141], ["C", "2i", 0.4251, 0.0323, 0.7665], ["H", "2i", -0.0098, 0.5867, 0.3356], ["H", "2i", 0.0559, 0.6547, 0.72], ["H", "2i", 0.1036, 0.6237, 0.9127], ["H", "2i", 0.0583, 0.6225, 0.1423], ["H", "2i", 0.0824, 0.9562, 0.5538], ["H", "2i", 0.1058, 0.0325, 0.9476], ["H", "2i", 0.133, 0.3535, -0.0144], ["H", "2i", 0.2057, 0.6021, 0.5491], ["H", "2i", 0.2847, 0.3296, 0.5378], ["H", "2i", 0.3061, 0.5665, 0.1021], ["H", "2i", 0.2705, 0.4158, 0.7917], ["H", "2i", 0.319, 0.6979, 0.3551], ["H", "2i", 0.3929, 0.9914, 0.569], ["H", "2i", 0.4347, 0.2828, 0.3393], ["H", "2i", 0.4176, 0.0707, 0.9626], ["H", "2i", 0.4157, 0.654, 0.7995], ["H", "2i", 0.4366, 0.9485, 0.2259], ["H", "2i", 0.469, 0.5705, 0.913], ["O", "2i", 0.1698, 0.9552, 0.3545], ["O", "2i", 0.1804, 0.9592, 0.1375], ["O", "2i", 0.2127, 0.317, 0.1399], ["O", "2i", 0.4938, 0.5513, 0.2676], ["S", "2i", 0.147, 0.0343, 0.2623]], "relaxed_in": "r²SCAN+rVV10", "starting_structure": "a measured one from the Crystallography Open Database"}, "values": {"electron_mass_mₑ": 26, "electron_masses_by_direction_mₑ": {"at 7° from b": 15, "at 6° from the normal to the bc plane": 35, "at 8° from the normal to the ab plane": 47}, "electron_density_of_states_mass_mₑ": 12, "effective_density_of_conduction_states_at_300_K_per_cm3": 1.1e+21, "conduction_bottom_at": "zone-boundary point k = (0.5, 0, −0.5)", "distance_to_the_next_conduction_band_eV": 0.01, "hole_mass_mₑ": 19, "hole_masses_by_direction_mₑ": {"at 18° from [011]": 14, "at 22° from [110]": 15, "at 12° from [1−11]": "over 50"}, "hole_density_of_states_mass_mₑ": 11, "effective_density_of_valence_states_at_300_K_per_cm3": 9.8e+20, "valence_top_at": "zone-boundary point k = (0, 0.5, 0)", "distance_to_the_next_valence_band_eV": 0.04}, "ground_state": {"method": "r²SCAN+rVV10", "program": "dft", "energy_above_hull_meV_per_atom": 213, "magnetic_order": "none"}, "notes_on_the_results": {"notes": ["Holes, whose edge lies at the zone-boundary point k = (0, 0.5, 0): 13.6 mₑ at 18° from [011], 14.9 at 22° from [110] and 74 at 12° from [1−11], with a harmonic mean of 19.5. Their density-of-states mass, with all bands and valleys, is 11.5 mₑ. At the edge's own wavevector, the next band lies 0.13 eV lower. Among the states within 0.1 eV of the edge, that vertical distance falls to about 0.04 eV.", "The remaining notes are on the crystal's structure and ground state.", "Its volume ends 7% smaller than in the measured structure from which it began. The calculation leaves out thermal and zero-point expansion."], "on_the_method": {"known_error": "We have no test on crystals of molecules or on bands as narrow as its electrons' and holes', whose masses depend strongly on the functional, and whose real carriers often hop as small polarons."}}, "run_times": {"this_property": ["r²SCAN+rVV10 single point with band energies, 5 runs (76 atoms, 18 k-points): from 13 s (bands at 2 k-points) to 83 s (bands at 320 k-points) on 16 vCPUs, summing to 3.9 min.", "BoltzTraP2, band interpolation and Boltzmann transport (76 atoms, 8 bands, 102 irreducible k-points): 4 s on 4 vCPUs (AMD EPYC).", "Together these used 62 vCPU-minutes."]}}